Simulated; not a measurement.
{"formula": "W2Pd3Pt", "space_group": "Pmm2", "property": "orbital make-up of the electronic states", "method": {"name": "r²SCAN, with Löwdin's projections of the states", "program": "our DFT code", "known_error": "In our tests on 61 crystals, our DFT code and VASP agreed within 0.05 eV on a centre and 1 point on a share nine times in ten, but another choice of orbitals often changes a share by 10 to 60% of itself, and typically moves a centre by 0.1 eV, or by 0.3 for an early metal's d and 0.7 for a metal's p."}, "notes": ["Our DFT code projects the states on free atoms' orbitals, made orthogonal by Löwdin's method, and our own script averages over energy, so counts and shares are approximate.", "A shell's centre is the mean energy of the middle 80% of its filled states, over all its element's atoms, and its marks are the means around their 10% and 90% points. Its count includes its share of the bonds, so a formally empty shell has one too.", "Energies are from the Fermi level, and states are counted down to −12 eV, or −17 for W 5d. A shell may have gaps between its marks, so its centre is a mean and needn't be a level. Weight in a distant band can pull a mark far out, and the centre too.", "Densities of states are of both spins, and are converged to about 5%, except beside narrow peaks and in dips. Those at the Fermi level are averaged over about 0.1 eV, so beside a steep edge they take in its tail.", "The rest of the states lies in shells that aren't named, such as most elements' outer s, or in no orbital, as between the atoms. Most metals' empty p shells aren't projected on, so their neighbours' counts and shares take in part of that weight.", "These states are calculated without spin–orbit coupling, which would split Pt 5d and W 5d."], "structure": {"cell": {"a": 2.761, "b": 3.939, "c": 8.224}, "sites": [["W", "1a", 0, 0, 0], ["W", "1d", 0.5, 0.5, 0.499], ["Pd", "1a", 0, 0, 0.3367], ["Pd", "1a", 0, 0, 0.6643], ["Pd", "1d", 0.5, 0.5, 0.8309], ["Pt", "1d", 0.5, 0.5, 0.1619]], "relaxed_in": "r²SCAN", "starting_structure": "a calculated one from the Open Quantum Materials Database"}, "values": {"filled_shells": {"W 5d": {"electrons_per_atom": 4.8, "centre_eV": -3.12, "lower_mark_eV": -6.1, "upper_mark_eV": -0.6}, "Pd 4d": {"electrons_per_atom": 9.1, "centre_eV": -3.82, "lower_mark_eV": -5.9, "upper_mark_eV": -1.7}, "Pt 5d": {"electrons_per_atom": 8.8, "centre_eV": -4.28, "lower_mark_eV": -6.4, "upper_mark_eV": -1.7}}, "states_at_the_fermi_level_per_eV_per_atom": 0.54, "mean_states_per_eV_per_atom_in_ranges_from_the_fermi_level": {"−1.5 to 0 eV": 0.62, "−0.3 to 0 eV": 0.51, "0 to 0.3 eV": 0.53, "0 to 1.5 eV": 0.72}, "shares_at_the_fermi_level_percent": {"W 5d": 54, "Pd 4d": 25, "Pt 5d": 10, "the rest": 12}, "states_at_the_fermi_level_per_eV_per_atom_of_its_element": {"W 5d": 0.87, "Pd 4d": 0.27, "Pt 5d": 0.31}}, "ground_state": {"method": "r²SCAN", "program": "our DFT code", "energy_above_hull_meV_per_atom": 21, "magnetic_order": "none"}, "notes_on_the_results": {"notes": ["Within 1.5 eV of the Fermi level the density of states, per eV and atom and averaged over about 0.1 eV, is highest (1.19) at +1.15 eV. Within 1.5 eV of the Fermi level it is lowest (0.40) at +0.60 eV."]}, "run_times": {"this_property": ["Our DFT code, r²SCAN single point with density of states (6 atoms, 585 k-points, 3,264-point k-mesh for the density of states): 27 s on 16 vCPUs (AMD EPYC)."]}}